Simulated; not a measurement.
{"formula": "Cr2CAs", "space_group": "P6_3/mmc", "property": "relaxed structure and formation energy", "method": {"name": "r²SCAN", "program": "dft", "known_error": "On magnetic metals in our tests, it missed measured formation enthalpies by 0.08 eV per atom and volumes by 2% on average. Its competing phases and elements may have used any of our builds. Put on one zero, their energies agreed within 0.13 meV per atom in nine of ten, but about one magnetic run in fifty ended in another state."}, "notes": ["A learned potential took the relaxation's first steps, and DFT finished it. No distortion of lower symmetry was looked for, except any that an order of spins or orbitals brings, so the crystal may be unstable against one.", "The hull is built from a list of measured and predicted phases of these elements, in the same method. Most of those were relaxed by a learned potential and then loosely by DFT, which in a few left the potential's cell as it was.", "In our tests the cohesive energies of 22 transition metals missed by 0.4 eV per atom on average, and a compound carries its elements' errors in proportion.", "The states at the Fermi level are averaged over about 0.1 eV.", "Our list of phases has no other structure of this formula, so none was compared.", "r²SCAN puts the magnetic metals Cr, Fe and Co too low in energy beside many of their compounds, so one that has been made can seem unstable, most of all where that element is among its competing phases. In our tests, the formation energies of CoSb, Co₂P, Zr₂Co, HfCo₂, FeGe, FeSi and Cr₃Si lay about 0.1 to 0.2 eV per atom above measured ones, but those of Pt's alloys with Cr or Fe (CrPt₃, FePt, FePt₃ and Fe₃Pt) lay about as far below.", "r²SCAN can give a metal moments that are too large, or that the real one lacks, and can choose the wrong order."], "values": {"formation_energy_eV_per_atom": -0.133, "energy_above_hull_meV_per_atom": 71, "cohesive_energy_eV_per_atom": 4.5, "band_gap_eV": 0.0, "states_at_fermi_level_per_eV_per_atom": 0.41, "unenhanced_sommerfeld_coefficient_mJ_per_K2_per_mol_of_atoms": 0.98, "density_g_per_cm3": 6.64, "volume_Å3_per_atom": 11.94, "magnetic_order": "antiferromagnetic", "kind_of_order_is_decided_in_this_method": true, "net_moment_μB_per_formula_unit": 0.0, "dimensions_of_bonding": 3, "is_polar": false, "nearest_neighbours_Å": {"Cr–C": 2.07, "Cr–As": 2.56}, "neighbours": {"Cr": "3 C at 2.07 Å, 3 As at 2.56 Å and 3 Cr at 2.69 Å [CrC₃As₃ octahedron, angles 76 to 99°]", "C": "6 Cr at 2.07 Å", "As": "6 Cr at 2.56 Å"}, "lowest_mixture_of_other_formulas": [{"formula": "CrAs", "space_group": "P6_3/mmc", "share_of_atoms": 0.5, "formation_energy_eV_per_atom": -0.404, "structure_is_from": "the Materials Project"}, {"formula": "Cr3C2", "space_group": "Pnma", "share_of_atoms": 0.417, "formation_energy_eV_per_atom": -0.004, "structure_is_from": "the Materials Project"}, {"formula": "C", "share_of_atoms": 0.083}], "energy_above_that_mixture_meV_per_atom": 71}, "structure": {"cell": {"a": 3.138, "c": 11.201}, "sites": [["Cr", "4f", "1/3", "2/3", 0.589], ["C", "2a", 0, 0, 0], ["As", "2c", "1/3", "2/3", 0.25]], "relaxed_in": "r²SCAN", "before_relaxation": {"source": "a calculated one from the Open Quantum Materials Database", "space_group": "P6_3/mmc", "cell": {"a": 3.062, "c": 11.261}, "sites": [["Cr", "4f", "1/3", "2/3", 0.5866], ["C", "2a", 0, 0, 0], ["As", "2c", "1/3", "2/3", 0.25]]}}, "notes_on_the_results": {"notes": ["Through its 3 C and 3 As, Cr shares a face with 1 Cr, edges with 9 Cr, and corners with 9 Cr (Cr–C/As–Cr 138 to 180°).", "The formation energy is relative to antiferromagnetic bcc Cr, graphite and black As (not its usual form).", "The relaxed crystal is itself among the listed phases, one built by analogy with a form of V₂CAs."]}, "run_times": {"relaxation_and_ground_state": ["The learned potential PET-OMat, first guess at the structure, which DFT may not use (8 atoms): 6 s on 4 vCPUs (AMD EPYC).", "r²SCAN single point, 10 runs (8 atoms): from 11 s (588 k-points, light settings) to 43 s (1,280 k-points, spin-polarised) on 4 vCPUs (Intel Xeon), summing to 3.7 min.", "r²SCAN single point, 4 runs (16 atoms, 392 k-points, spin-polarised, light settings): 12 to 23 s each on 16 vCPUs (Intel Xeon), summing to 72 s.", "r²SCAN relaxation, 3 runs (spin-polarised): from 14 s (8 atoms, 576 k-points, 6 steps) to 38 s (16 atoms, 216 k-points, 7 steps) on 16 vCPUs (Intel Xeon), summing to 72 s.", "r²SCAN relaxation (8 atoms, 576 k-points, 7 steps): 38 s on 4 vCPUs (Intel Xeon).", "r²SCAN single point with band energies (8 atoms, 1,280 k-points, bands at 204 k-points, spin-polarised): 19 s on 16 vCPUs (Intel Xeon).", "Together these used 61 vCPU-minutes."]}}